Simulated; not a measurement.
{"formula": "HfZr2InC", "space_group": "P4/mmm", "property": "optical response and colour of a metal", "method": {"name": "r²SCAN", "program": "dft", "known_error": "In our tests on 21 metals, its reflectance near 633 nm missed the measured one by 4 percentage points in the median, but by 19 to 28 in copper, TiN and AuAl₂, and in an earlier test by 38 in VN."}, "notes": ["The spectrum is that of independent particles, without local fields or spin–orbit coupling. The free electrons' damping isn't calculated, but taken as 0.1 eV. The transitions between bands are smeared by 0.1 eV, and their lifetimes, which would smooth peaks and dips, are left out.", "A reflectance is a flat surface's at normal incidence, and the colour is that of its mirror reflection in daylight. They and ε are means over polarisations. The film is free-standing and has that mean ε, and the sunlight is AM1.5G. The sphere is far smaller than the wavelength, and a value for a range is a mean over photon energy. The dip is the lowest clear local minimum from 390 to 750 nm, and its place is only rough.", "The lowest plasmon is taken as the first energy at which ε₁ rises through zero with an ε₂ under 2, or under 5 if that zero is sharp. The strongest peak of energy loss can lie far higher. Over 8 eV ε₁ often grazes zero, so the plasmon can be many eV wide, and another zero could have counted. Its energy hasn't been tested against measurement."], "structure": {"cell": {"a": 4.573, "c": 4.49}, "sites": [["Hf", "1a", 0, 0, 0], ["Zr", "2e", 0, 0.5, 0.5], ["In", "1c", 0.5, 0.5, 0], ["C", "1b", 0, 0, 0.5]], "relaxed_in": "r²SCAN", "starting_structure": "a calculated one from the Alexandria database"}, "values": {"unscreened_plasma_energy_of_free_electrons_eV": 3.32, "least_unscreened_plasma_energy_over_polarisations_eV": 3.18, "polarisation_of_plasmon_and_onset": "none, as they are those of the mean ε", "lowest_plasmon_eV": 16.53, "interband_onset_eV": null, "reflectance_percent": {"450 nm": 60, "550 nm": 48, "633 nm": 44, "650 nm": 44}, "permittivity_at_633_nm": {"ε1": 15, "ε2": 14}, "dip_in_reflectance": {"wavelength_nm": 720, "reflectance_percent": 43}, "interband_ε2": {"0.5 eV": 12, "0.75 eV": 20, "1 eV": 19, "1.25 eV": 16, "1.5 eV": 14, "2 eV": 15, "3 eV": 24, "5 eV": 8.0}, "colour_CIELAB": {"L*": 75, "a*": 1, "b*": -11, "C*": 11}, "sunlight_absorbed_by_an_opaque_piece_percent": 51, "daylight_through_a_10_nm_film_percent": 22, "width_of_hyperbolic_range_eV": 0.0, "absorption_of_a_small_sphere_in_water_um2_per_um3": {"400 to 700 nm": 7.5, "700 to 1350 nm": 5.0}, "mean_interband_ε2_from_800_to_2500_nm": 17}, "ground_state": {"method": "r²SCAN", "program": "dft", "energy_above_hull_meV_per_atom": 69, "magnetic_order": "none"}, "notes_on_the_results": {"notes": ["The free electrons' plasma energy is 3.32 eV (3.4 across c and 3.2 along c). The mean ε₁ first rises through zero at 0.56 eV, but with an ε₂ of 20 that is too damped to count as a plasmon. The lowest zero that is sharp, or has little loss, is the plasmon at 16.53 eV.", "Up to 8 eV, the mean ε₂ of the transitions between bands has local peaks of 20 at 0.9 eV and 34 at 2.7 eV. It is already over 1 at 0.3 eV, the lowest energy that is looked at, so no onset is given. A clear window, in which it stays under 1 just above the plasmon, is looked for only where the plasmon lies under 5 eV.", "The absorption of a small sphere of it in water has no strong, clear peak between 0.5 and 5 eV, but rises to 62 μm² per μm³ by 5 eV. The sphere's plasmon needs ε₁ near −3.5 and a small ε₂.", "From 5.16 eV to 5.51 eV, ε₁ is negative for one polarisation and positive for another, and that is the widest of several such stretches. But to count as hyperbolic it has to be larger in size than ε₂ in both, and no such range is 0.05 eV wide. Within that stretch it comes nearest at 5.36 eV, where ε is 0.92 + 8.3i across c and −0.88 + 8.2i along c."]}, "run_times": {"this_property": ["r²SCAN single point with independent-particle optics (5 atoms, 600 k-points, 150-point k-mesh for the optics, 77 bands, k·p interpolation between the k-points): 31 s on 4 vCPUs (AMD EPYC)."]}}